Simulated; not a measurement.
{"formula": "MgNbRu2", "space_group": "P4/mmm", "property": "orbital make-up of the electronic states", "method": {"name": "r²SCAN, with Löwdin's projections of the states", "program": "our DFT code", "known_error": "In our tests on 61 crystals, our DFT code and VASP agreed within 0.05 eV on a centre and 1 point on a share nine times in ten, but another choice of orbitals often changes a share by 10 to 60% of itself, and typically moves a centre by 0.1 eV, or by 0.3 for an early metal's d and 0.7 for a metal's p."}, "notes": ["Our DFT code projects the states on free atoms' orbitals, made orthogonal by Löwdin's method, and our own script averages over energy, so counts and shares are approximate.", "A shell's centre is the mean energy of the middle 80% of its filled states, over all its element's atoms, and its marks are the means around their 10% and 90% points. Its count includes its share of the bonds, so a formally empty shell has one too.", "Energies are from the Fermi level, and states are counted down to −12 eV, or −17 for Nb 4d. A shell may have gaps between its marks, so its centre is a mean and needn't be a level. Weight in a distant band can pull a mark far out, and the centre too.", "Densities of states are of both spins, and are converged to about 5%, except beside narrow peaks and in dips. Those at the Fermi level are averaged over about 0.1 eV, so beside a steep edge they take in its tail.", "The rest of the states lies in shells that aren't named, such as most elements' outer s, or in no orbital, as between the atoms. Most metals' empty p shells aren't projected on, so their neighbours' counts and shares take in part of that weight."], "values": {"filled_shells": {"Nb 4d": {"electrons_per_atom": 4.0, "centre_eV": -2.97, "lower_mark_eV": -4.4, "upper_mark_eV": -0.9}, "Ru 4d": {"electrons_per_atom": 7.6, "centre_eV": -2.13, "lower_mark_eV": -4.0, "upper_mark_eV": -0.6}}, "states_at_the_fermi_level_per_eV_per_atom": 0.44, "mean_states_per_eV_per_atom_in_ranges_from_the_fermi_level": {"−1.5 to 0 eV": 1.15, "−0.3 to 0 eV": 0.66, "0 to 0.3 eV": 0.35, "0 to 1.5 eV": 0.38}, "shares_at_the_fermi_level_percent": {"Ru 4d": 52, "Nb 4d": 21, "the rest": 27}, "states_at_the_fermi_level_per_eV_per_atom_of_its_element": {"Nb 4d": 0.36, "Ru 4d": 0.46}}, "structure": {"cell": {"a": 3.136, "c": 6.247}, "sites": [["Mg", "1a", 0, 0, 0], ["Nb", "1b", 0, 0, 0.5], ["Ru", "2h", 0.5, 0.5, 0.2606]], "relaxed_in": "r²SCAN", "starting_structure": "a calculated one from the Open Quantum Materials Database"}, "ground_state": {"method": "r²SCAN", "program": "our DFT code", "energy_above_hull_meV_per_atom": 0, "magnetic_order": "none"}, "notes_on_the_results": {"notes": ["Within 1.5 eV of the Fermi level the density of states, per eV and atom and averaged over about 0.1 eV, is highest (1.57) at −0.70 eV. Within 1.5 eV of the Fermi level it is lowest (0.14) at +0.80 eV."]}, "run_times": {"this_property": ["Our DFT code, r²SCAN single point with density of states (4 atoms, 726 k-points, 4,851-point k-mesh for the density of states): 17 s on 4 vCPUs (AMD EPYC)."]}}